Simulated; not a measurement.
{"step": "MoO2Cl* → MoOCl* + O*", "covered_by": "O*, 9 in the cell, or 8.0 a nm²", "face": "Mo(110)", "about": "Part of a network of reactions for the thermal atomic layer deposition of Mo on itself. The slab was cut from the crystal at rev-vdW-DF2's lattice (a = 3.149 Å), and is 6.7 Å thick, with its lowest 50% of atoms held. In rev-vdW-DF2's tests of this slab with Cl, CO and an adatom, a finer k-mesh than the energies' moved an energy of adsorption by up to 0.03 eV (1.5%), a wider cell (where the site was the same) by 0.02 eV (0.8%), and more held layers by 0.02 eV (0.9%), where the percentages are of those energies' mean size. ", "method": "Plane-wave PAW DFT in our DFT code. rev-vdW-DF2 made the structures and vibrations, from starts that learned potentials proposed, and r²SCAN+rVV10, optB88-vdW and RPBE are single points on those structures. optB88-vdW is close kin to rev-vdW-DF2, so their agreement shows little. RPBE has no dispersion, so it binds large fragments too weakly, to the slab and to each other. A star marks what is adsorbed. Energies are electronic, with no zero-point energy unless they say so. PET-MAD ran with D3 dispersion. The slab is Mo64, with its lowest 32 atoms held, in a cell of 1.12 nm² by 22.5 Å, with a dipole correction. Its k-mesh is 2×2 shifted for structures and 3×3 for energies, which are extrapolated from a Gaussian smearing of 0.2 eV. Each energy had a search for lower electronic states. rev-vdW-DF2's also tested for a magnet, and the other methods have spin only where it found one. In a bond or a structure the slab's atoms are marked (s) and the layer's (l), and z is from the slab's highest atom under the layer alone. Atoms count as bonded within 1.22 times the sum of their covalent radii plus 0.1 Å, and hollows of different stacking aren't told apart. Wavenumbers are with the slab held still, so by the reduced mass the stretch of a bond to one of its atoms is too low, by up to about half where that atom is much the lighter. The layer is held still too, so the stretch of a heavy atom's bond to one of its light atoms can be several times too low. The layer's copies are spectators, and whatever the equation names is added to them. Every structure has that same count, which stay whole on the slab but are arranged anew, and its energy is taken against the layer alone, as its own search arranged it, which needn't be the lowest way. What is added can squeeze the spectators into the rest of a small cell, which can cost more than on a wide face at this coverage. Only a metal atom that is added, bare or in a complex, may bond to spectators, and not if one of its ligands is their like. Any other bond to one counts as another species, and so as another step. Whether such a layer would form, or last at a process's temperature, isn't tested here. Each reactant and product is at its lowest found, in a cell of its own with the whole layer.", "the_layer_alone_in_rev-vdW-DF2": {"copies_by_their_bonds": {"O to 3 Mo": 9}}, "search": "The learned potential PET-MAD began 18 scans and 40 guesses with the bonds half made, tried tops in 64 further arrangements of the spectators, and refined the lowest. DFT tried 4 of its lowest paths, and a lower one may exist. Moves between sites, of the spectators too, are taken to be faster than the step.", "known_errors": ["Against 15 barriers of small molecules on Ru, Rh, Ir and NiAl, derived from measurements (three are those of functionals that match molecular beams, one of them RPBE), the mean absolute error was 0.41 eV (46% of the mean size) in rev-vdW-DF2, 0.50 (55%) in r²SCAN+rVV10, 0.35 (39%) in optB88-vdW and 0.16 (18%) in RPBE. On average rev-vdW-DF2 put the 7 from the gas 0.56 eV (77%) too low, the 5 splittings on the surface 0.29 eV (31%) too low and the 3 recombinations 0.28 eV (22%) too high. In rev-vdW-DF2, 29 differences between them of over 0.2 eV (0.87 on average) were 58% off, and 86% had the right sign. So rev-vdW-DF2 missed our pass mark (0.2 eV and 25%, with differences under 50% off and 85% right in sign). RPBE met it. Trends between faces are barely tested. No measured case had a halogen, a precursor or a large ligand, or was on Mo or a silicide.", "In all 26 whole reactions that were checked against tabulated enthalpies (of metal halides, carbonyls and RuO₄), all four methods put the way from the gaseous precursor to the film too far uphill, by a mean 1.6 to 1.9 eV a molecule (47% to 57% of the mean size). Their spread doesn't show this error, and how it's shared among the steps is unknown.", "That check is of clean faces. Among spectators only two values were checked, water's binding among O on Ru and CO's barrier to burning among O on Rh (with 0.44 of a layer, against the measured 0.5), and the mean absolute error was 0.18 eV (20% of the mean size) in rev-vdW-DF2, 0.33 (37%) in r²SCAN+rVV10, 0.18 (21%) in optB88-vdW and 0.27 (30%) in RPBE. These are too few for a pass.", "A lower arrangement may exist. A fragment that is no step's reactant has seldom had such a start.", "Of 161 random states and tops on covered faces, a search twice as long from another seed found one lower by over 0.1 eV for 29 (18%), by 1.12 eV at most, and only a higher one for 25. It found one for 1 of the 2 that had none.", "In 14 random cases with no spin in the narrower cells, VASP's r²SCAN+rVV10 gave the saddles' heights over their two ends within 0.008 eV of this program's on average (1.0% of their mean size), and 0.04 eV at worst."], "outcome": "The top is a saddle that was converged on DFT's forces, with a negative curvature along its mode. DFT relaxations from its two sides gave the structures before and after it. Those could stop at 0.05 eV/Å, so either may be a shelf and no true minimum.", "top_above_the_reactants_eV": {"covered": {"rev-vdW-DF2": 0.61, "r²SCAN+rVV10": 0.56, "optB88-vdW": 0.67, "RPBE": 0.86, "range": "0.30 eV, 44% of their mean size (0.11 eV without RPBE)"}, "clean": {"rev-vdW-DF2": 0.37, "r²SCAN+rVV10": 0.41, "optB88-vdW": 0.36, "RPBE": 0.32}}, "top_above_the_products_eV": {"covered": {"rev-vdW-DF2": 0.66, "r²SCAN+rVV10": 0.67, "optB88-vdW": 0.69, "RPBE": 0.86, "range": "0.20 eV, 28% of their mean size (0.03 eV without RPBE)"}, "clean": {"rev-vdW-DF2": 1.01, "r²SCAN+rVV10": 1.03, "optB88-vdW": 1.01, "RPBE": 1.02}}, "reaction_energy_eV": {"covered": {"rev-vdW-DF2": -0.05, "r²SCAN+rVV10": -0.1, "optB88-vdW": -0.02, "RPBE": 0.0, "range": "0.10 eV, of values near zero (0.08 eV without RPBE)", "signs": "too near zero to tell"}, "clean": {"rev-vdW-DF2": -0.64, "r²SCAN+rVV10": -0.62, "optB88-vdW": -0.64, "RPBE": -0.7}}, "rise_of_the_top_from_the_clean_face_eV": {"rev-vdW-DF2": 1.52, "r²SCAN+rVV10": 1.58, "optB88-vdW": 1.65, "RPBE": 1.76, "range": "0.24 eV, 15% of their mean size (0.13 eV without RPBE)", "signs": "agree"}, "rates": {"about": "By transition-state theory, at kT/h over the highest in free energy of the top and the two sides, with no tunnelling, diffusion or count of equivalent paths. Where two fragments meet, a constant is per site, and is to be multiplied by both coverages. The adsorbate's atoms vibrate harmonically on a rigid slab, with imaginary modes and those under 50 cm⁻¹ raised to that, which understates the entropy of what is loosely bound. They leave out the layer's own vibrations and the entropy of its arrangements.", "°C": [200, 300, 400], "forward": {"rev-vdW-DF2_zero_point_change_to_the_top_eV": -0.02, "rev-vdW-DF2_prefactor_over_the_top_at_300_°C_per_s": "3.3e+12", "log10_rate_constant_per_s": {"rev-vdW-DF2": [6.2, 7.3, 8.1], "r²SCAN+rVV10": [6.7, 7.8, 8.5], "optB88-vdW": [5.6, 6.8, 7.7], "RPBE": [3.6, 5.2, 6.3], "range": [3.1, 2.6, 2.2], "range_without_RPBE": [1.1, 1.0, 0.8]}}, "backward": {"rev-vdW-DF2_zero_point_change_to_the_top_eV": -0.02, "rev-vdW-DF2_prefactor_over_the_top_at_300_°C_per_s": "2.9e+12", "log10_rate_constant_per_s": {"rev-vdW-DF2": [5.6, 6.8, 7.7], "r²SCAN+rVV10": [5.5, 6.7, 7.6], "optB88-vdW": [5.3, 6.6, 7.5], "RPBE": [3.5, 5.1, 6.2], "range": [2.1, 1.7, 1.5], "range_without_RPBE": [0.3, 0.2, 0.2]}}}, "in_rev-vdW-DF2": {"apart": {"MoO2Cl*": "Mo to 4 Mo; Cl to 1 Mo; O to 2 Mo; O to 1 Mo", "MoOCl*": "Mo to 4 Mo; O to 3 Mo", "O*": "O to 3 Mo"}, "along_the_path": {"before": {"eV_against_the_top_on_the_structures_mesh": -0.1, "parting_Mo1–O3_Å": 2.29, "bonded": "Mo to 4 Mo; Cl to 1 Mo; O to 3 Mo; O to 2 Mo"}, "top": {"eV_against_the_top_on_the_structures_mesh": 0.0, "parting_Mo1–O3_Å": 3.02, "bonded": "Mo to 4 Mo; Cl to 1 Mo; O to 3 Mo; O to 2 Mo"}, "after": {"eV_against_the_top_on_the_structures_mesh": -0.38, "parting_Mo1–O3_Å": 3.69, "bonded": "Mo to 4 Mo; Cl to 1 Mo; O to 3 Mo; O to 2 Mo"}}, "at_the_top": {"bonds_to_the_slab_Å": {"Mo1–Mo(s)": [2.47, 2.52, 2.8, 3.33], "Cl2–Mo(s)": [2.63], "O3–Mo(s)": [2.01, 2.02, 2.24], "O4–Mo(s)": [2.11, 2.16]}, "own_bonds_Å": {"Mo1–Cl2": 2.37, "Mo1–O4": 1.88}, "bader_charge_e": -1.81, "bader_charges_e": {"Mo1": 0.8, "Cl2": -0.53, "O3": -1.08, "O4": -1.0}, "work_function_eV": {"the_layer_alone": 5.43, "with_it": 5.4}, "wavenumbers_cm-1": "70 84 116 141 143 202 280 328 384 409 471 658", "to_the_nearest_spectators_Å": ["O4–O(l) 2.40", "Cl2–O(l) 3.32", "Cl2–O(l) 3.47"], "structure_Å": "Mo1 0.00 0.00 1.74; Cl2 -1.97 1.19 2.29; O3 2.89 -0.49 0.99; O4 0.50 -1.81 1.63; Mo(s) -0.63 -1.97 -0.15; Mo(s) -1.46 0.60 -0.22; Mo(s) 2.02 -2.11 0.13; Mo(s) 1.37 0.64 -0.21; Mo(s) 4.06 0.69 -0.14; O(l) 1.72 -3.80 1.09; O(l) -0.80 4.03 1.01; O(l) -3.54 4.02 1.04"}}, "doubts": ["Some of these results are doubtful; see the notes after them."], "notes_on_the_results": {"doubts": ["In rev-vdW-DF2 1 of 5 starts of MoO2Cl* on the clean face didn't stay as they were. The lowest of those became MoO2* + Cl*, 0.40 eV below the given state, which may be short-lived.", "On a rigid slab the saddle has no imaginary mode, so its lowest one is left out of the rates."]}, "run_times": ["a search for a fragment's layers with the learned potential PET-MAD (89 atoms): 1,288 s on 16 vCPUs (AMD EPYC).", "anneals by molecular dynamics, and relaxations with a learned potential, and not DFT (73 atoms): 126 s on one shared H100.", "relaxations with a learned potential, and not DFT (73 atoms): 1 s on one shared H100.", "rev-vdW-DF2 relaxation of a slab in our DFT code, 5 runs (73 atoms): 36 to 141 s each on 16 vCPUs (AMD EPYC).", "rev-vdW-DF2 single point on a slab in our DFT code, with a search for lower electronic states, 3 runs (73 to 77 atoms): 18 to 1,199 s each on 16 vCPUs (AMD EPYC, Intel Xeon).", "a search for a fragment's poses with the learned potential PET-MAD (68 atoms): 142 s on 16 vCPUs (AMD EPYC).", "a search for a step's saddles with the learned potential PET-MAD, 2 runs (68 to 77 atoms): 303 to 1,082 s each on 16 vCPUs (AMD EPYC).", "a search for a fragment's poses among spectators with the learned potential PET-MAD (77 atoms): 140 s on 16 vCPUs (AMD EPYC).", "rev-vdW-DF2 search for a saddle and its ends in our DFT code, with the learned potential PET-MAD choosing the steps (77 atoms): 2,059 s on 16 vCPUs (Intel Xeon).", "r²SCAN+rVV10 single point on a slab in our DFT code, with a search for lower electronic states, 2 runs (73 to 77 atoms): 95 to 689 s each on 16 vCPUs (AMD EPYC, Intel Xeon).", "optB88-vdW single point on a slab in our DFT code, with a search for lower electronic states, 2 runs (73 to 77 atoms): 36 to 72 s each on 16 vCPUs (AMD EPYC).", "RPBE single point on a slab in our DFT code, with a search for lower electronic states, 2 runs (73 to 77 atoms): 32 to 151 s each on 16 vCPUs (AMD EPYC, Intel Xeon).", "rev-vdW-DF2 force constants of an adsorbate by finite differences in our DFT code (77 atoms): 371 s on 16 vCPUs (AMD EPYC)."]}